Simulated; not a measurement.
{"formula": "Rb2CuZnF6", "space_group": "I4/mmm", "property": "effective masses", "method": {"name": "r²SCAN without spin–orbit coupling or phonons, as the bare bands' conductivity masses, averaged over each edge's carriers at 300 K", "program": "The DFT code and BoltzTraP2 26.3.1"}, "notes": ["A carrier's mass is the harmonic mean over directions.", "The distance to the next band is the least at one k-point, among the states within 0.1 eV of the edge.", "The masses are averaged over magnetic domains.", "The moments are held in their order, which a real crystal may have lost at 300 K. Another order, even of nearly the same energy, can halve or double a heavy mass.", "Values are capped at 50 mₑ. A heavier mass is only rough, and the interpolation's noise can make it far too light.", "The remaining notes are on the crystal's structure and ground state.", "r²SCAN can choose the wrong magnetic order, or give one to a crystal that really has none."], "caution": "Some of these results are doubtful; see the notes after them.", "values": {"electron_mass_mₑ": 18, "electron_masses_by_direction_mₑ": {"in the ab plane": 12, "along c": "over 50"}, "electron_density_of_states_mass_mₑ": 18, "effective_density_of_conduction_states_at_300_K_per_cm3": 1.9e+21, "distance_to_the_next_conduction_band_of_its_spin_eV": 2.68, "hole_mass_mₑ": 2.7, "hole_masses_by_direction_mₑ": {"in the ab plane": 5.2, "along c": 1.4}, "hole_density_of_states_mass_mₑ": 2.9, "effective_density_of_valence_states_at_300_K_per_cm3": 1.3e+20, "distance_to_the_next_valence_band_of_its_spin_eV": 0.39}, "structure": {"cell": {"a": 5.708, "c": 8.689}, "sites": [["Rb", "4d", 0, 0.5, 0.25], ["Cu", "2a", 0, 0, 0], ["Zn", "2b", 0, 0, 0.5], ["F", "4e", 0, 0, 0.2775], ["F", "8h", 0.2382, 0.2382, 0]], "relaxed_in": "r²SCAN", "starting_structure": "a calculated one from the Alexandria database"}, "ground_state": {"method": "r²SCAN", "program": "dft", "energy_above_hull_meV_per_atom": 10, "magnetic_order": "antiferromagnetic"}, "notes_on_the_results": {"notes": ["Electrons: 12.0 mₑ in the ab plane and 660 along c, with a harmonic mean of 17.8. Their density-of-states mass, with all bands and valleys, is 17.8 mₑ. At the edge's own wavevector, the next band of its spin lies 4.85 eV higher. Among the states within 0.1 eV of the edge, that vertical distance falls to about 2.68 eV.", "The gap of these bands, 1.53 eV, is well under HSE06's, 4.63, but HSE06 can overstate the gaps of such compounds, so either may be the nearer.", "The magnetic cell is twice as large as the crystal's primitive cell. That folds the bands, so the next band can be the same one, brought from another wavevector.", "The remaining notes are on the crystal's structure and ground state.", "Without a U, the gap in r²SCAN of a compound with moments on an open d shell can be several times too narrow."], "on_the_method": {"known_error": "We have no test on magnets or on bands as narrow as its electrons', whose masses depend strongly on the functional, and whose real carriers often hop as small polarons."}}, "run_times": {"this_property": ["r²SCAN single point with band energies, 6 runs (20 atoms, 216 k-points, spin-polarised): from 11 s (bands at 1 k-point) to 88 s (bands at 320 k-points) on 16 vCPUs (Intel Xeon), summing to 4.3 min.", "BoltzTraP2, band interpolation and Boltzmann transport (20 atoms, 6 bands, 323 irreducible k-points): 4 s on 4 vCPUs (AMD EPYC).", "Together these used 70 vCPU-minutes."]}}